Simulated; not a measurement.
{"formula": "Tl2Zr3OF12", "space_group": "R-3m", "property": "surface energy and band edges", "of": {"face": "(0 0 0 1)", "terminations": ["Tl, with Tl at 0.83 Å and 3 F at 2.01 Å beneath it as cut", "Tl, with 3 F at 2.01 Å beneath it as cut"]}, "method": {"name": "r²SCAN on a slab", "program": "dft"}, "notes": ["The cut isn't flat, but goes round some atoms.", "The cut breaks 23.1 Tl–F (2.81 to 3.20 Å) bonds per nm², for the two new faces together.", "The slab's two sides differ, so its energy and stress are their means, and any pair of numbers is in the order of the terminations.", "The slab is bare and stoichiometric. A learned potential (PET-OMat) chose its cut.", "The values leave out spin–orbit coupling.", "The remaining notes are on the crystal's structure and ground state.", "The gap of a halide in r²SCAN is typically 25 to 35% too narrow, by our tests."], "caution": "Some of these results are doubtful; see the notes after them.", "values": {"mean_surface_energy_J_per_m2": null, "ionisation_energy_eV": null, "electron_affinity_eV": null}, "structure": {"cell": {"a": 7.742, "c": 29.855}, "sites": [["Tl", "3a", 0, 0, 0], ["Tl", "3b", 0, 0, 0.5], ["Tl", "6c", 0, 0, 0.1387], ["Zr", "18h", 0.1511, 0.8489, 0.2729], ["O", "6c", 0, 0, 0.2878], ["F", "18f", 0.3517, 0, 0], ["F", "18h", 0.1118, 0.8882, 0.5947], ["F", "18h", 0.1435, 0.8565, 0.2062], ["F", "18h", 0.1645, 0.8355, 0.9254]], "relaxed_in": "r²SCAN", "starting_structure": "a measured one from the Crystallography Open Database", "slab": {"atoms": 108, "thickness_A": 29.9, "surface_cell": {"a": 7.74, "b": 7.74, "gamma": 120.0}}}, "ground_state": {"method": "r²SCAN", "program": "dft", "energy_above_hull_meV_per_atom": 0, "magnetic_order": "none"}, "notes_on_the_results": {"notes": ["As cut, the slab has an electric field inside, from a polar cut or from charge that passes between its sides, and it wasn't relaxed. Another termination of this face needn't have one. Such a field tilts a slab's levels, and makes its energy depend on its thickness. So its figures are unreliable, and none is given as a value."], "on_the_method": {"known_error": "None applies, since it gives no value."}}, "run_times": {"this_property": ["The learned potential PET-OMat, first guess at the structure, which DFT may not use (36 atoms): 9 s on 4 vCPUs (AMD EPYC).", "The learned potential PET-OMat, screening and relaxations of candidate slabs, 5 runs: from 57 s (at most 128 atoms, 1 face) to 7.8 min (at most 200 atoms, 4 faces) on 16 vCPUs, summing to 21 min.", "r²SCAN relaxation in a fixed cell, 4 runs (6 k-points, cell with vacuum): from 73 s (108 atoms, 7 steps) to 7.0 min (180 atoms, 8 steps) on 16 vCPUs, summing to 12 min.", "r²SCAN single point, 19 runs: from 10 s (72 atoms, 4 k-points, cell with vacuum) to 4.7 min (108 atoms, 49 k-points, cell with vacuum) on 16 vCPUs, summing to 28 min.", "r²SCAN single point, 4 runs (36 atoms): from 21 s (3×3×3 k-mesh) to 69 s (30 k-points) on 4 vCPUs (Intel Xeon), summing to 3.0 min.", "r²SCAN single point with band energies, 2 runs (6 k-points, bands at 14 k-points, cell with vacuum): 2.1 min (108 atoms) and 5.7 min (180 atoms) on 16 vCPUs (Intel Xeon).", "r²SCAN single point with band energies (36 atoms, 16 k-points, bands at 1 k-point): 19 s on 4 vCPUs (Intel Xeon).", "HSE06 single point with band energies (36 atoms, 16 k-points, bands at 1 k-point): 20 s on 16 vCPUs (AMD EPYC).", "HSE06 single point, 2 runs (cell with vacuum): 72 s (72 atoms, 4 k-points) and 2.3 min (108 atoms, 2 k-points) on 16 vCPUs.", "Together these used 20 vCPU-hours.", "These runs were for 6 cuts of its faces together."]}}